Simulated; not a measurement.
{"formula": "Ca2(AsO4)Cl", "space_group": "Pbcm", "property": "relaxed structure and formation energy", "method": {"name": "r²SCAN", "program": "dft", "known_error": "On oxides and halides in our tests, it missed measured formation enthalpies by 0.07 eV per atom and volumes by 1% on average. Its competing phases and elements may have used one too. Put on one zero, their energies agreed within 0.13 meV per atom in nine of ten, but about one magnetic run in fifty ended in another state."}, "notes": ["A learned potential took the relaxation's first steps, and DFT finished it. No distortion of lower symmetry was looked for, except any that an order of spins or orbitals brings, so the crystal may be unstable against one.", "The hull is built from a list of measured and predicted phases of these elements, in the same method. Most of those were relaxed by a learned potential and then loosely by DFT, which in a few left the potential's cell as it was.", "A label such as Ca1 counts that element's sites, in the structure's order.", "The formation energy is relative to fcc Ca, black As (not its usual form), O₂ molecules and Cl₂ molecules.", "Our list of phases has no other structure of this formula, so none was compared.", "The gap in r²SCAN is typically 20 to 30% too narrow, by our tests."], "structure": {"cell": {"a": 6.304, "b": 7.102, "c": 11.028}, "sites": [["Ca", "4c", 0.1238, 0.25, 0], ["Ca", "4d", 0.3606, 0.5241, 0.25], ["As", "4c", 0.6275, 0.25, 0], ["O", "8e", 0.2101, 0.5667, 0.0281], ["O", "8e", 0.4676, 0.2361, 0.6231], ["Cl", "4d", 0.009, 0.8036, 0.25]], "relaxed_in": "r²SCAN", "before_relaxation": {"source": "a measured one from the Crystallography Open Database", "space_group": "Pbcm", "cell": {"a": 6.318, "b": 7.108, "c": 11.058}, "sites": [["Ca", "4c", 0.1252, 0.25, 0], ["Ca", "4d", 0.3616, 0.5236, 0.25], ["As", "4c", 0.6291, 0.25, 0], ["O", "8e", 0.21, 0.5669, 0.0272], ["O", "8e", 0.4703, 0.2352, 0.6226], ["Cl", "4d", 0.0042, 0.7993, 0.25]]}}, "values": {"formation_energy_eV_per_atom": -2.588, "energy_above_hull_meV_per_atom": 0, "cohesive_energy_eV_per_atom": 5.05, "band_gap_eV": 4.86, "gap_is_direct": false, "least_direct_gap_eV": 4.88, "density_g_per_cm3": 3.42, "volume_Å3_per_atom": 15.43, "magnetic_order": "none", "dimensions_of_bonding": 3, "is_polar": false, "nearest_neighbours_Å": {"As–O": 1.68, "Ca–O": 2.33, "Ca–Cl": 2.81}, "neighbours": {"Ca1": "6 O (2 at 2.33, 2 at 2.49 and 2 at 2.56 Å) and 2 Cl at 2.91 Å", "Ca2": "6 O (2 at 2.41, 2 at 2.46 and 2 at 2.64 Å) and 2 Cl at 2.81 and 2.98 Å", "As": "4 O (2 at 1.68 and 2 at 1.69 Å) [AsO₄ tetrahedron, angles 105 to 118°]", "O1": "1 As at 1.68 Å and 3 Ca (1 at 2.33, 1 at 2.49 and 1 at 2.64 Å)", "O2": "1 As at 1.69 Å and 3 Ca (1 at 2.41, 1 at 2.46 and 1 at 2.56 Å)", "Cl": "4 Ca (1 at 2.81, 2 at 2.91 and 1 at 2.98 Å)"}, "shortest_distances_of_other_pairs_Å": {"Ca–As": 3.13, "Ca–Ca": 3.69}, "lowest_mixture_of_other_formulas": [{"formula": "Ca5(AsO4)3Cl", "space_group": "P6_3", "share_of_atoms": 0.875, "formation_energy_eV_per_atom": -2.551, "structure_is_from": "the Materials Project"}, {"formula": "CaCl2", "space_group": "Pbcn", "share_of_atoms": 0.125, "formation_energy_eV_per_atom": -2.74, "structure_is_from": "the Materials Project"}], "energy_above_that_mixture_meV_per_atom": -13}, "measured": ["Measured at an unlisted temperature: a = 6.318 Å, b = 7.108 Å and c = 11.058 Å (Banks et al., Inorganic Chemistry 9, 2259, 1970; COD 4344187). The relaxed volume is 0.6% smaller. In the measured cell, the relaxed fractional coordinates put every atom within 0.05 Å of its measured place.", "Measured: density 3.41 g/cm³ (spodiosite type, orthorhombic, X-ray).", "Measured: density 3.42 g/cm³ (spodiosite type, orthorhombic, directly measured density).", "Measured: volume 15.52 Å³/atom (diffraction)."], "notes_on_the_results": {"notes": ["Through its 6 O and 2 Cl, each Ca shares faces with 2 Ca, edges with 4 Ca and 2 As, and corners with 4 Ca and 2 As. Through its 4 O, As shares edges with 4 Ca, and corners with 4 Ca.", "The relaxed crystal is itself among the listed phases, one from the Materials Project, and the Materials Project or the COD lists a sample in its space group.", "No moments survive from a start with parallel spins.", "The band gap is indirect, from the zone-boundary point k = (0.5, 0, 0) to Γ. The least direct gap lies at Γ. Here k is in the reciprocal axes of the conventional cell."]}, "run_times": {"relaxation_and_ground_state": ["The learned potential PET-MAD, first guess at the structure, which DFT may not use (32 atoms): 14 s on 4 vCPUs (Intel Xeon).", "r²SCAN single point (32 atoms, 24 k-points, spin-polarised): 40 s on 4 vCPUs (AMD EPYC).", "r²SCAN single point (32 atoms, 72 k-points): 14 s on 16 vCPUs (AMD EPYC).", "r²SCAN relaxation (32 atoms, 24 k-points, 5 steps): 14 s on 16 vCPUs (AMD EPYC).", "r²SCAN single point with band energies, 2 runs (32 atoms, 24 k-points): 15 s (bands at 15 k-points) and 22 s (bands at 58 k-points) on 16 vCPUs (AMD EPYC).", "Together these used 21 vCPU-minutes."]}}